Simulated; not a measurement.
{"title": "Diffusion of Mg through NiAl, by Ni vacancies", "series": ["Guests in NiAl, on the Ni site", "Mg in intermetallic compounds, on a host atom's site"], "method": "Plane-wave PAW DFT in our DFT code, in a neutral periodic cell of the ideal crystal, of fixed size, at 0 K, with no zero-point energy or spin–orbit coupling. The learned potential PET-OMat-S 1.0 proposed starting structures, and gives none of the values. r²SCAN relaxed them with quicker settings: a 2×2×2 k-mesh, a smearing of 0.2 eV, coarser grids, larger cores for a host's late metals, and plane waves that fade out around 390 eV. r²SCAN's energies are single points at those structures, on a 6×6×6 mesh (interpolated from a coarser one) with that cutoff at 510 eV and a search for lower electronic and magnetic states, and are extrapolated from a smearing of 0.1 eV to none. PBEsol, RPBE and optB86b-vdW gave single points on the coarse mesh, with spin only where r²SCAN has moments and with those structures stretched to each one's own lattice, and take r²SCAN's correction for the mesh.", "search": "The potential found 6 forms and tried 38 paths between them. r²SCAN then made 7 relaxations, screened the saddles that could matter by single points, and made 4 climbing-image elastic bands, from bent starts. No saddle's vibrations were calculated. The search allows one vacancy, within 5.2 Å of the guest, and at most one host atom on a wrong site, so it leaves out clusters of vacancies. This is diffusion through the perfect lattice, while in a real film grain boundaries are often much faster.", "definitions": "The migration barrier is the highest saddle of the lowest path found on which the guest can travel without end, over the defect's lowest form. The pair has to travel as a whole, so the vacancy must also get round the guest, or leave it and come back. A binding energy is positive where the two attract. The activation energies are the highest saddle over the lone guest on its site, with and without the cost of making the vacancy, and hold at low temperature while few guests are paired. But where a vacancy costs less than the binding energy, most guests on these sites are paired in equilibrium, so the one with equilibrium vacancies counts from the pair, and equals the migration barrier. Clusters aren't allowed for. A guest that prefers another sort of site has to pay that difference too. A removed host atom goes to a reservoir at either of two limits. Each is where the host meets that pure element (face-centred cubic Ni; face-centred cubic Al) or, if that comes first, where the other element's vacancies cost nothing. Each method has its own limits, which are named as in r²SCAN. These are outer bounds, which ignore antisites, the host's other compounds and any that the guest would form. A relaxation volume is by how much the defect would swell a free crystal, and directions are on the conventional cell's three axes.", "known_errors": "Against measurements, the main method's activation energies with equilibrium vacancies, taken at a pure element's chemical potential or midway between the two and not at these records' narrower limits, were 51% off on average (2.25 eV, and at worst 101% too high, for Mo in MoSi₂) for 10 cases in TiC, ZrC, NbC, NiAl, MoSi₂, TiSi₂, CoSi₂ and TiN, and 9 were too high. That misses our mark for the values. The other functionals erred alike. The cell's size and the search's limits explain a part. The rest, which wasn't tested, is probably that real samples are off stoichiometry, and diffuse by clusters of defects or along boundaries. So diffusion in a real film may be many decades faster. The barrier wasn't checked apart from the other terms. In tests, a final mesh 1.6 times as dense moved 9 barriers by 0.01 eV on average (0.4% of their size, and 0.03 eV at most), and 21 vacancies' formation energies by 0.03 eV on average (1.4% of their size, and 0.13 eV at most). Cells of twice the size moved 14 barriers by 0.09 eV on average (3.0% of their size, and 0.39 eV at most), and 12 vacancies' formation energies by 0.07 eV on average (2.3% of their size, and 0.29 eV at most). VASP in our DFT code's place moved 7 barriers by 0.01 eV on average (0.3% of their size, and 0.02 eV at most), and 4 vacancies' formation energies by 0.01 eV on average (0.3% of their size, and 0.02 eV at most). The search can miss a lower path or form. Of 53 routes that a test searched again, twice as hard and with other potentials, 4 ended with a saddle or a resting form over 0.1 eV lower, and 2 with one that much higher, by up to 23% of the barrier. Binding energies are less sure in proportion. The denser mesh moved 7 of them by 0.03 eV on average (9% of their size, and 0.06 eV at most), and the larger cells moved 10 by 0.04 eV (10%, and 0.14 eV at most).", "doubts": ["Some of these results are doubtful; see the notes after them."], "host": {"name": "NiAl", "structure": "CsCl type", "space_group": "Pm-3m (221)", "r²SCAN lattice constants, Å": [2.864, 2.864, 2.864], "r²SCAN bulk modulus, GPa": 176, "supercell": "108 sites, at least 12.15 Å from their images", "formation energy, eV per atom": {"r²SCAN": -0.67, "PBEsol": -0.67, "RPBE": -0.64, "optB86b-vdW": -0.66}, "r²SCAN mean Bader charges, e": {"Ni": -1.94, "Al": 1.94}, "r²SCAN chemical potentials, in eV from the pure elements'": {"Ni-rich": {"Ni": 0.0, "Al": -1.35}, "Al-rich (where Ni vacancies cost nothing)": {"Ni": -1.06, "Al": -0.29}}}, "values": {"migration barrier, eV": {"r²SCAN": 2.86, "PBEsol": 2.69, "RPBE": 2.45, "optB86b-vdW": 2.54}, "vacancy's formation energy, eV": {"against pure Ni": {"r²SCAN": 1.06, "PBEsol": 1.12, "RPBE": 1.04, "optB86b-vdW": 1.06}, "Ni-rich": {"r²SCAN": 1.06, "PBEsol": 1.12, "RPBE": 1.04, "optB86b-vdW": 1.06}, "Al-rich (where Ni vacancies cost nothing)": {"r²SCAN": 0.0, "PBEsol": 0.0, "RPBE": 0.0, "optB86b-vdW": 0.0}}, "activation energy with equilibrium vacancies, eV": {"Ni-rich": {"r²SCAN": 3.81, "PBEsol": 3.71, "RPBE": 3.4, "optB86b-vdW": 3.5}, "Al-rich (where Ni vacancies cost nothing)": {"r²SCAN": 2.86, "PBEsol": 2.69, "RPBE": 2.45, "optB86b-vdW": 2.54}}, "binding energy of the lowest pair, eV": {"r²SCAN": 0.1, "PBEsol": 0.1, "RPBE": 0.09, "optB86b-vdW": 0.1}, "activation energy at a fixed concentration of vacancies, eV": {"r²SCAN": 2.76, "PBEsol": 2.6, "RPBE": 2.36, "optB86b-vdW": 2.44}, "r²SCAN binding energy of a pair 4.96 Å apart, eV": 0.08, "the path's highest hop that moves the guest": {"in which": "an atom of Al moves 2.34 Å and the guest moves 2.3 Å", "its top over the lowest pair, eV": {"r²SCAN": 1.37, "PBEsol": 1.27, "RPBE": 1.14, "optB86b-vdW": 1.22}}, "directions": "That barrier is for travel in all three dimensions.", "agreement": "r²SCAN, PBEsol, RPBE and optB86b-vdW put the migration barrier from 2.45 to 2.86 eV, a spread of 14% of r²SCAN's value."}, "rates": {"about": "Each is log₁₀ of a rate in s⁻¹, as ν exp(−E/kT) with that functional's energy. ν is 5.2 THz, the frequency in a sine-shaped well of the limiting hop's r²SCAN height, length and mass. That leaves out the entropy and the number of equivalent hops, which can add two or more decades, and an error of 0.1 eV is 0.75 decades at 400 °C.", "one pair's passages over the highest saddle": {"100 °C": {"r²SCAN": -25.9, "PBEsol": -23.6, "RPBE": -20.3, "optB86b-vdW": -21.5}, "400 °C": {"r²SCAN": -8.7, "PBEsol": -7.4, "RPBE": -5.6, "optB86b-vdW": -6.3}, "800 °C": {"r²SCAN": -0.7, "PBEsol": 0.1, "RPBE": 1.2, "optB86b-vdW": 0.8}}}, "the lowest form, in r²SCAN": {"form": "The guest is on a site of Ni, 0.02 Å from its centre. Empty site: Ni (4.0 Å from the guest).", "guest's nearest atoms' distances, Å": {"Al": [2.6, 2.6, 2.61, 2.61, 2.61, 2.61, 2.62, 2.62], "Ni": [2.82, 2.82, 2.82, 2.83, 2.84, 2.85]}, "guest's Bader charge, e": 1.56, "guest's Bader volume, Å³": 4.9, "guest's moment, μB": 0.0, "relaxation volume, Å³": 6.0, "atoms around the guest (x y z from it, Å)": "Al 1.54 1.43 1.54; Al 1.54 -1.43 1.54; Al 1.49 -1.51 -1.53; Al 1.49 1.51 -1.53; Al -1.53 -1.51 1.48; Al -1.53 1.51 1.49; Al -1.52 -1.50 -1.52; Al -1.52 1.50 -1.52; Ni -0.01 2.82 0.00; Ni -0.01 -2.82 0.00; Ni -0.06 0.00 2.82; Ni 2.83 0.00 -0.06; Ni -2.84 0.00 -0.02; Ni -0.02 0.00 -2.85"}, "the highest saddle, in r²SCAN": {"on a hop in which": "an atom of Ni moves 2.95 Å", "that atom's nearest atoms' distances, Å": {"Al": [2.13, 2.25, 2.26, 2.32]}, "guest's nearest atoms' distances, Å": {"Al": [2.59, 2.6, 2.61, 2.62, 2.62, 2.62, 2.64, 2.64], "Ni": [2.8, 2.8, 2.82, 2.82, 2.84, 2.85]}, "guest's moment, μB": 0.0, "relaxation volume, Å³": 12.4, "atoms around the guest (x y z from it, Å)": "Al 1.54 1.41 1.54; Al -1.46 1.58 -1.46; Al 1.50 -1.52 1.51; Al -1.55 -1.52 1.47; Al 1.48 -1.52 -1.54; Al -1.51 -1.53 -1.51; Al 1.49 1.53 -1.54; Al -1.54 1.54 1.49; Ni -0.10 0.00 2.80; Ni 2.80 0.00 -0.10; Ni -2.82 0.02 0.00; Ni 0.00 0.02 -2.82; Ni 0.02 2.84 0.02; Ni 0.01 -2.85 0.01"}, "path": {"about": "Energies here are r²SCAN's with the quicker settings, over form A, which is the lowest with the final ones. These hops can be repeated without end, and each round advances the guest by 2.03 Å along [1 -1 0] on average.", "forms": {"A": {"energy, eV": 0.0, "form": "The guest is on a site of Ni, 0.02 Å from its centre. Empty site: Ni (4.0 Å from the guest)."}, "B": {"energy, eV": 0.03, "form": "The guest is on a site of Ni, 0.05 Å from its centre. Empty site: Ni (4.9 Å from the guest)."}, "C": {"energy, eV": 0.39, "form": "The guest is on a site of Al, 0.19 Å from its centre. Empty or shared site: Ni (2.3 Å from the guest). An atom of Al (2.6 Å from the guest) stands on a site of Ni."}}, "hops": [{"from": "A", "to": "B", "in which": "an atom of Ni moves 2.95 Å", "top, eV": 2.9}, {"from": "B", "to": "A", "in which": "an atom of Ni moves 2.95 Å", "top, eV": 2.9}, {"from": "A", "to": "C", "in which": "an atom of Al moves 2.34 Å and the guest moves 2.3 Å", "top, eV": 1.37}, {"from": "C", "to": "C", "in which": "an atom of Al moves 2.38 Å and an atom of Al moves 2.38 Å", "top, eV": 1.75}, {"from": "C", "to": "A", "in which": "an atom of Al moves 2.34 Å and the guest moves 2.3 Å", "top, eV": 1.37}]}, "notes_on_the_results": {"doubts": ["A host atom's hop limits the path, and atoms can take wrong sites well under its top. Cycles with two host atoms on wrong sites weren't tried, so the barrier is an upper bound."]}, "run_times": ["r²SCAN relaxation of the perfect supercell, in our DFT code (108 atoms): 32 s on 16 vCPUs (AMD EPYC).", "r²SCAN single points at the full cutoff, on the fine mesh with a search for lower electronic states, and on the coarse mesh, in our DFT code, 8 runs (107 to 108 atoms): 1,017 to 4,168 s each on 16 vCPUs (AMD EPYC, Intel Xeon).", "single points in PBEsol, RPBE, optB86b-vdW, in our DFT code, 4 runs (107 to 108 atoms): 82 to 607 s each on 8 vCPUs (AMD EPYC, Intel Xeon).", "relaxations of a reference crystal or molecule in each functional, in our DFT code, 8 runs (1 to 2 atoms): 6 to 23 s each on 8 vCPUs (AMD EPYC, Intel Xeon).", "a search for forms and paths with the learned potential PET-OMat-S 1.0, which only proposes structures (107 atoms): 255 s on 8 vCPUs (Intel Xeon).", "a stretch of the search for the lowest path, which is many r²SCAN relaxations and elastic bands, in our DFT code (107 atoms): 629 s on 16 vCPUs (AMD EPYC).", "a search for single sites' forms with the learned potential PET-OMat-S 1.0, which only proposes structures, 2 runs (107 to 108 atoms): 29 to 409 s each on 4 vCPUs (AMD EPYC).", "r²SCAN relaxations of one site, in our DFT code, 2 runs (107 to 108 atoms): 25 to 32 s each on 8 vCPUs (AMD EPYC)."]}